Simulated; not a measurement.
{"property": "adsorption energy", "adsorbate": "Mo(CO)6", "adsorbate_name": "hexacarbonylmolybdenum", "adsorbate_formula": "C6MoO6", "surface": "TiN(111), with a full layer of O in the places of the next N, and H on one O in three", "series": ["Adsorption of compounds of Mo on TiN(111), with a full layer of O in the places of the next N, and H on one O in three, changing the ligands", "Adsorption of Mo(CO)6 on the metals, nitrides and oxides that meet in selective deposition, changing the surface", "Adsorption of Mo(CO)6 on TiN(111), changing how the surface is ended"], "definition": "The energy of the slab with one adsorbate, less those of the relaxed clean slab and the free adsorbate, so that a negative one means binding. It has no zero-point, thermal or spin–orbit term.", "method": "Plane-wave PAW DFT, with a dipole correction and Gaussian smearing of 0.2 eV, extrapolated to none. r²SCAN+rVV10 relaxed the slabs at a cutoff of 570 eV with a shifted 2×2 mesh, and their energies are single points with a shifted 3×3 mesh. rev-vdW-DF2 and vdW-DF2 each relaxed the lowest structure and its references again, with no search of its own (so a looser form may be lower in it) and with the slab scaled to its own lattice, at 510 eV (570 for vdW-DF2). The free adsorbate is in a box, at Γ with 0.01 eV of smearing, relaxed from a conformer that the learned potential OrbMol chose. The DFT code's cutoffs are the middle of a smooth edge, and its single points have its search for lower electronic states. The slab's runs have no spin, and that with the adsorbate was tested for a magnetic state.", "slab": "The slab was cut from the bulk crystal, with 7 atomic layers, of which 4 are Ti. The lowest 3 are held at the bulk's places. A held layer of O covers its back. Its cell has 48 Ti, 36 N, 24 O and 4 H, and one adsorbate on one side, which is 1.08 per nm².", "search": "The learned potential PET-MAD with D3 and another learned potential proposed poses from 240 starts and 64 further moves. DFT took a few steps in 10 trials, and went on to relax 4. The search was for the whole molecule, and didn't look for its reactions, whose products may lie much lower. Starts were put in contact, so a barrier may lie between the gas and a structure here.", "known_errors": "This sort of face wasn't checked against measurements. On others r²SCAN+rVV10 mostly bound small adsorbates too strongly, with mean errors of 23% for atoms, radicals and CO on bare metals, 31% for other molecules there and 41% on bare conducting compounds. Against the RPA on its own structures, on Cu, Ru, Mo and TiN, r²SCAN+rVV10 bound molecules more strongly by 0.42 eV on average (44%, in 38 cases), and atoms and radicals by 0.45 eV (12%, in 17). rev-vdW-DF2 did so by 21% and 13%. In 70 random cases, two searches that were at least as thorough as this one differed by over 0.05 eV in five (by up to 1.2 eV, or about 50%), and in a sixth only one of them found a minimum with the molecule whole. So a lower structure is missed in a few per cent or more. In 25 cases, 1.3 to 2 times the area moved the energy by 0.02 eV on average (1%), and 0.19 at most. On ten metallic faces two more held layers moved CO's and O's energies by 0.06 eV on average (2%), and by 0.13 at most.", "notes": ["The full, ordered layer is an idealised ending."], "adsorption_energy_eV": {"r²SCAN+rVV10": -0.52, "rev-vdW-DF2": -0.45, "vdW-DF2": -0.5}, "agreement": "The 3 functionals agree on the sign. They span 0.07 eV, or 13% of r²SCAN+rVV10's value.", "log10_of_the_desorption_rate_per_s": {"about": "Only an estimate, which takes the binding energy for the barrier. Its prefactor of 1e16 per second is assumed, and could be off by two or three powers of ten. Each 0.1 eV of error in the energy is about another, and r²SCAN+rVV10 mostly binds too strongly, so the true rate is probably higher, and may lie outside the range. A reaction may come first.", "150 °C": {"r²SCAN+rVV10": 10, "range_over_the_functionals": [10, 11]}, "300 °C": {"r²SCAN+rVV10": 11, "range_over_the_functionals": [11, 12]}}, "in_r²SCAN+rVV10": {"geometry": {"about": "A bond here is a distance within 0.4 Å of the sum of two covalent radii, or 0.3 Å with H.", "binding": "No atom of it is within bonding distance of the surface. It accepts 3 hydrogen bonds.", "hydrogen_bonds_ang": [{"surface O–H···O": 1.96}, {"surface O–H···O": 1.96}, {"surface O–H···O": 1.97}], "height_of_its_lowest_O_over_the_outermost_O_ang": 2.94, "largest_move_in_the_slab_but_for_H_ang": {"O": 0.02}, "shortest_distance_to_its_periodic_images_ang": 5.79}, "parts_of_the_energy_eV": {"straining_the_slab": 0.01, "straining_the_adsorbate": 0.01, "between_its_periodic_images_without_the_slab": -0.01, "joining_the_two_in_those_shapes": -0.53}, "rVV10's_term_within_the_whole_eV": -0.32, "bader_charges_e": {"net_on_the_adsorbate's_atoms": 0.01, "at_its_closest_bonds_before_and_after": {"surface H (which had bonds to 1 O)": [0.61, 0.63], "adsorbate O (which had bonds to 1 C)": [-1.18, -1.19]}}, "dipole_of_the_free_adsorbate_debye": 0.0, "work_function_clean_and_covered_eV": [3.53, 3.19], "other_relaxed_structures": [{"binding": "No atom of it is within bonding distance of the surface, and it has no ordinary hydrogen bond.", "energy_from_the_same_zero_eV": -0.52}], "structure": {"about": "In Å, from the slab's nearest atom, with z along the outward normal.", "cell_ang": [[10.347, 0.0, 0.0], [-5.174, 8.961, 0.0], [0.0, 0.0, 31.0]], "adsorbate": ["Mo 2.59 1.44 3.72", "C 1.11 0.63 2.56", "O 0.28 0.17 1.93", "C 1.15 2.31 4.92", "O 0.36 2.80 5.57", "C 2.62 3.11 2.55", "O 2.63 4.07 1.92", "C 2.56 -0.24 4.91", "O 2.54 -1.18 5.56", "C 4.02 0.57 2.55", "O 4.84 0.08 1.92", "C 4.07 2.25 4.91", "O 4.89 2.70 5.56"], "nearest_atoms_of_the_slab": ["H 0.00 0.00 0.00", "H 5.23 -0.01 0.00", "H 2.62 4.52 0.00", "O 5.21 0.02 -0.96", "O 0.03 0.02 -0.96", "O 2.62 4.51 -0.96", "O 2.62 1.51 -1.04", "O 2.62 -1.47 -1.05", "O 5.21 3.01 -1.05", "O 0.04 3.01 -1.05"]}}, "as_the_other_functionals_relaxed_it": {"rev-vdW-DF2": {"lattice_longer_by_percent": 0.1, "distance_from_its_C_to_H_ang": 2.89}, "vdW-DF2": {"lattice_longer_by_percent": 2.5, "distance_from_its_C_to_H_ang": 2.94}}, "orbital_levels_from_the_vacuum_eV": {"about": "An empty level within 1.2 eV of the vacuum is left out.", "r²SCAN+rVV10": {"free_adsorbate": {"highest_filled": -6.56, "lowest_empty": -2.65}}}, "runs_below": "They are those on the slab with its adsorbate, and any that ran out of memory. The references' had like inputs, and are left out with their warnings. The first steps were stopped after six on purpose, which the DFT code can call a failure.", "run_times": ["relaxations with a learned potential, and not DFT (125 atoms): 68 s on one shared H100.", "search for poses with the learned potential PET-MAD-S 1.6.0 and D3 (125 atoms): 1,260 s on 16 vCPUs (AMD EPYC).", "r²SCAN+rVV10 first steps from several poses in the DFT code, 3 runs (125 atoms): 522 to 784 s each on 8 vCPUs (AMD EPYC, Intel Xeon).", "r²SCAN+rVV10 relaxation, 4 runs (125 atoms): 80 to 354 s each on 8 vCPUs (AMD EPYC).", "r²SCAN+rVV10 single point (125 atoms): 845 s on 16 vCPUs (AMD EPYC).", "r²SCAN+rVV10 single point, 2 runs (125 atoms): 487 to 507 s each on 8 vCPUs (AMD EPYC).", "run in the DFT code that needed more memory: 444 s on 8 vCPUs (AMD EPYC).", "rev-vdW-DF2 relaxation (125 atoms): 301 s on 8 vCPUs (AMD EPYC).", "rev-vdW-DF2 single point (125 atoms): 106 s on 8 vCPUs (AMD EPYC).", "vdW-DF2 relaxation (125 atoms): 658 s on 8 vCPUs (AMD EPYC).", "vdW-DF2 single point (125 atoms): 100 s on 16 vCPUs (AMD EPYC)."]}